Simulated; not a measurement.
{"formula": "Sc3IrGa3Sn2", "space_group": "P-62m", "property": "electric field gradients and quadrupole couplings", "method": {"name": "r²SCAN", "program": "dft", "known_error": "These runs use's own PAW data, which differ from the ground state's."}, "notes": ["The gradients are for atoms at rest. Vzz is the tensor's principal value of largest size. A coupling is the size of eQVzz/h, for the isotope's tabulated quadrupole moment Q (Stone, IAEA, INDC(NDS)-0833, 2021).", "Spin–orbit coupling is left out, which can move the gradients at and beside Ir and Sn. In our tests it moved some heavy elements' by next to nothing, and Bi's in Bi₂Se₃ by over half."], "caution": "Some of these results are doubtful; see the notes after them.", "structure": {"cell": {"a": 7.01, "c": 4.134}, "sites": [["Sc", "3f", 0.3863, 0, 0], ["Ir", "1a", 0, 0, 0], ["Ga", "3g", 0.772, 0, 0.5], ["Sn", "2d", "1/3", "2/3", 0.5]], "relaxed_in": "r²SCAN", "starting_structure": "a calculated one from the Alexandria database"}, "values": {"sites": {"Sc": {"Vzz_1e21_V_per_m2": -1.45, "asymmetry": 0.67, "isotope": "45Sc", "quadrupole_coupling_size_MHz": 7.69, "highest_NQR_line_MHz": 1.57}, "Ir": {"Vzz_1e21_V_per_m2": 2.71, "asymmetry": 0.0, "Vzz_axis": "along c", "isotope": "191Ir", "quadrupole_coupling_size_MHz": 53.6, "highest_NQR_line_MHz": 26.8}, "Ga": {"Vzz_1e21_V_per_m2": -9.6, "asymmetry": 0.13, "isotope": "69Ga", "quadrupole_coupling_size_MHz": 39.7, "highest_NQR_line_MHz": 19.9}, "Sn": {"Vzz_1e21_V_per_m2": -13.7, "asymmetry": 0.0}}}, "ground_state": {"method": "r²SCAN", "program": "dft", "energy_above_hull_meV_per_atom": 28, "magnetic_order": "none"}, "notes_on_the_results": {"notes": ["By Löwdin's projections in the DFT code, Ir's d orbitals hold 8.05 electrons, and dxy + dx²−y² − (dxz + dyz)/2 − dz² is +0.15, with z along the axis of Vzz. These counts move charge from anions to cations, so they compare only between sites with like neighbours, and to about 0.03 electron. A positive imbalance makes Vzz more positive, but uneven p orbitals, which aren't counted, often outweigh it.", "The gradient at Ir is less sure than the known error says.", "At Sc, Ga and Sn, a coarser mesh of k-points may change the gradient by up to a quarter, or by 0.04 × 10²¹ V/m² where it is small."]}, "run_times": {"this_property": ["r²SCAN single point with electric field gradients (9 atoms, 2,880 k-points): 2.3 min on 4 vCPUs (Intel Xeon).", "r²SCAN single point with electric field gradients on a coarser k-mesh as a check (9 atoms, 1,215 k-points): 24 s on 4 vCPUs (Intel Xeon).", "r²SCAN single point (9 atoms, 588 k-points): 29 s on 4 vCPUs (AMD EPYC).", "Together these used 13 vCPU-minutes."]}}